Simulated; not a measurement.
{"series": "WF2*, on the clean faces of conductors", "what_changes": "the face", "about": "These values are gathered from the members' own records, and the series may have further members that aren't given here. A pair of members is compared in the methods that have both. The methods disagree on it if two put it in opposite orders, each by more than any stated margin, and it's otherwise too close to tell if one is within that margin. Signs are counted likewise. A percentage is null where the mean size is within the margin. Agreement between methods doesn't show that they're right.", "quantities": [{"quantity": "the energy of W(solid) + 2 HF(g) → WF2* + H2(g), in eV", "methods_and_checks": ["Plane-wave PAW DFT. rev-vdW-DF2 made the structures and vibrations, from starts that learned potentials proposed, and r²SCAN+rVV10, optB88-vdW and RPBE are single points on those structures. optB88-vdW is close kin to rev-vdW-DF2, so their agreement shows little, and RPBE has no dispersion, so it binds large fragments too weakly. A star marks what is adsorbed. Each fragment is alone in its cell on a clean face, where a film that grows is crowded and rough. Energies are electronic, with no zero-point energy unless they say so. Against 9 binding energies of H, O and small molecules on Ru, Rh and Ir, derived from measurements, the mean absolute error was 0.33 eV (29% of the mean size) in rev-vdW-DF2, 0.49 (43%) in r²SCAN+rVV10, 0.33 (29%) in optB88-vdW and 0.29 (25%) in RPBE. In rev-vdW-DF2, all of them were too strong. RPBE's error is mostly that of NH₃ and two alkanes, which it binds too weakly or not at all. In rev-vdW-DF2, 7 differences between them of over 0.2 eV (0.61 on average) were 25% off, and 100% had the right sign. So rev-vdW-DF2 missed our pass mark (0.2 eV and 25%, with differences under 50% off and 85% right in sign). Trends between faces are barely tested. No measured case had a halogen, a precursor or a large ligand, or was on Mo or a compound. In all 26 whole reactions that were checked against tabulated enthalpies (of metal halides, carbonyls and RuO₄), all four methods put the way from the gaseous precursor to the film too far uphill, by a mean 1.6 to 1.9 eV a molecule (47% to 57% of the mean size). Their spread doesn't show this error, and how it's shared among the steps is unknown."], "members": [{"member": "W(110)", "rev-vdW-DF2": -1.94, "r²SCAN+rVV10": -2.19, "optB88-vdW": -2.16, "RPBE": -1.44}, {"member": "tetragonal WSi₂(112)", "note": "In DFT 1 of its 3 starts didn't stay whole, and the lowest of those became WF* + F*, so this minimum may be a high and short-lived one, whose energy is no guide to how strongly the face binds it.", "rev-vdW-DF2": -1.27, "r²SCAN+rVV10": -1.4, "optB88-vdW": -1.42, "RPBE": -1.03}], "agreement": {"margin": 0.05, "all methods but RPBE": {"on_each_member's_sign": {"agree": 2, "disagree": 0}, "on_each_pair's_order": {"agree": 1, "disagree": 0}}, "all methods": {"on_each_member's_sign": {"agree": 2, "disagree": 0}, "on_each_pair's_order": {"agree": 1, "disagree": 0}}, "r²SCAN+rVV10 against rev-vdW-DF2": {"on_each_member's_sign": {"agree": 2, "disagree": 0}, "on_each_pair's_order": {"agree": 1, "disagree": 0}, "mean_difference": -0.19, "mean_absolute_difference_as_percent_of_the_mean_size": 11.8, "mean_absolute_difference_in_changes_between_members_as_percent_of_their_mean_size": 17.9}, "optB88-vdW against rev-vdW-DF2": {"on_each_member's_sign": {"agree": 2, "disagree": 0}, "on_each_pair's_order": {"agree": 1, "disagree": 0}, "mean_difference": -0.185, "mean_absolute_difference_as_percent_of_the_mean_size": 11.5, "mean_absolute_difference_in_changes_between_members_as_percent_of_their_mean_size": 10.4}, "RPBE against rev-vdW-DF2": {"on_each_member's_sign": {"agree": 2, "disagree": 0}, "on_each_pair's_order": {"agree": 1, "disagree": 0}, "mean_difference": 0.37, "mean_absolute_difference_as_percent_of_the_mean_size": 23.1, "mean_absolute_difference_in_changes_between_members_as_percent_of_their_mean_size": 38.8}}}]}